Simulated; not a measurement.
{"material": "ZrRu on GaN(000-1)", "family": "contacts to nitride semiconductors", "design": {"semiconductor": "GaN", "face": "(000-1)", "contact": "ZrRu"}, "name": "ZrRu on GaN(000-1)", "semiconductor": "GaN", "semiconductor_face": "(000-1)", "contact": "ZrRu", "contact_structure": "relaxed from COD 1539013", "contact_space_group": "Pm-3m", "spin": "none, so any magnetic order is left out", "terminating_element": null, "segregated_element": null, "method": "Periodic cells of alternating semiconductor and contact, each with two interfaces and its own orientation of the contact, which takes the strain. The learned potential PET-MAD chose each cell's endings and arrangement. Our DFT code then relaxed all but the semiconductor's middle in r²SCAN (PAW, 480 eV). A barrier joins r²SCAN's Fermi level to the bulk's HSE06 band edges through the electrostatic potential in that middle, with spin–orbit coupling in the valence edge. It is the named face's, and the interface energy is the mean of that face's and the opposite one's. The interface energy is against the bulk semiconductor and the strained contact, whose strain energy is the learned potential's, at the chemical potentials given, which are in the middle of any range that is left free, and against the pure element for any added atoms. That with no reservoir has each cell at the potentials that favour it least, of those that the two crystals allow. A relaxation has settled once its forces are under 0.12 eV/Å and the next step promises under 0.03 eV, or once they are under 0.35 eV/Å and two steps have gained under 0.03 eV.", "check_against_measurements": {"summary": "This method failed its comparison with measurements on such contacts. Against published electron barriers of 13 contacts on GaN and AlN, it was 1.16 eV off (root mean square), though studies of n-type and p-type layers differ by more than that among themselves. Within one study, the difference between two contacts was 1.00 eV off, which is worse than the 0.42 eV of predicting none. AlGaN₂, BN, most compounds and interface energies are unchecked. That comparison came before the search was made to favour stoichiometric faces, and a rerun of most of its cases was still worse than predicting none. The calculated gaps of GaN and AlN are 3.15 and 5.61 eV, against a measured 3.43 (Liu et al., MRS Proceedings) and 6.02 (Physical Review B 82, 075208, 2010). So these values are this method's, and aren't known to be a real contact's.", "properties": {}}, "notes": ["on this polar face the barrier is rough, as the potential's slope in the semiconductor's middle is followed in a straight line to the face", "every interface is clean and at 0 K; the search lets the outer 3 to 4 Å of each crystal mix, which for a reactive metal can take up most or all of the contact, as that may be only 11 Å thick", "the search is short and can miss the lowest arrangement, and the barriers have no image lowering or band bending", "the k-mesh is shifted to leave out the zone's centre, so states at a band's very edge aren't sampled; a negative barrier means that the Fermi level lies in the band, and its size is rough", "VASP supplied the band edges' small steps from the k-mesh to the true extrema, and the spin–orbit shift", "in choosing the cells, any more or less N than a stoichiometric face has was priced at whichever end of the semiconductor's range of chemical potentials favours it least", "the search could add or remove outer atoms, so the element that meets the contact needn't be the one that usually ends this face"], "caution": "Some of these results are doubtful; see the notes after them.", "electron_barrier_eV": 0.67, "hole_barrier_eV": 2.49, "hse06_band_gap_eV": 3.15, "interface_energy_J_per_m2": 1.09, "interface_energy_with_no_reservoir_J_per_m2": 2.29, "values_are": "means over the cells", "cells_without_a_result": 0, "barrier_standard_error_eV": 0.19, "barrier_standard_error_is": "from the 0.27 eV by which such a contact's cells usually scatter", "chemical_potentials_against_the_elements_eV": {"Ga": -0.65, "N": -0.65, "Zr": -0.73, "Ru": -0.73}, "cells": [{"contact_face": "(111)", "contact_strains_percent": [5.7, 5.7], "area_angstrom2": 61.6, "formula": "Ga55N62Ru18Zr24", "electron_barrier_eV": 0.52, "hole_barrier_eV": 2.63, "interface_energy_J_per_m2": 1.05, "rough_electron_barrier_at_the_opposite_face_eV": 0.55, "depth_of_the_deepest_atom_whose_bonding_differs_from_the_bulks_angstrom": 5.2, "k_mesh": [4, 4, 1], "largest_force_eV_per_angstrom": 0.067, "relaxation_settled": true, "thickest_mixed_layer_angstrom": 1.7, "contact_atoms": 42, "contact_atoms_over_3.6_angstrom_from_the_semiconductors": 22, "structure_from_the_learned_potential": {"lattice_angstrom": [[6.377, 5.523, 0.0], [-7.971, 2.761, 0.0], [-1.355, 0.293, 34.519]], "species": ["Ru", "Ru", "Ru", "Zr", "N", "Zr", "Zr", "N", "N", "Ru", "Zr", "N", "Zr", "N", "N", "Zr", "N", "N", "Ga", "Ga", "Ga", "N", "Ga", "N", "N", "Ga", "N", "N", "N", "Ga", "Ga", "Ga", "Ga", "Ga", "Ga", "Ga", "Ga", "Ga", "N", "N", "N", "N", "N", "N", "N", "Ga", "Ga", "Ga", "Ga", "Ga", "Ga", "Ga", "N", "N", "N", "N", "N", "N", "N", "Ga", "Ga", "Ga", "Ga", "Ga", "Ga", "Ga", "N", "N", "N", "N", "N", "N", "N", "Ga", "Ga", "Ga", "Ga", "Ga", "Ga", "Ga", "N", "N", "N", "N", "N", "N", "N", "Ga", "Ga", "Ga", "Ga", "Ga", "Ga", "Ga", "N", "N", "N", "N", "N", "N", "N", "Ga", "Ga", "Ga", "Ga", "Ga", "Ga", "Ga", "N", "N", "N", "N", "N", "N", "N", "Ga", "Ga", "Ga", "Ga", "Ga", "Ga", "N", "N", "N", "N", "N", "N", "Zr", "Zr", "Zr", "Ru", "Ru", "Zr", "Zr", "Zr", "Ru", "Ru", "Ru", "Zr", "Zr", "Zr", "Ru", "Ru", "Ru", "Zr", "Zr", "Zr", "Ru", "Ru", "Ru", "Zr", "Zr", "Zr", "Ru", "Ru", "Ru", "Zr", "Zr", "Zr"], "cartesian_positions_angstrom": [[-2.637, 5.492, -13.345], [2.553, 6.556, -13.267], [0.709, 1.713, -13.127], [2.614, 3.755, -12.382], [1.224, 5.39, -12.176], [-0.544, 6.635, -11.85], [-1.618, 2.559, -11.802], [-1.417, 4.701, -11.816], [-5.443, 4.41, -11.853], [5.132, 5.246, -11.509], [-3.355, 4.985, -10.802], [3.477, 4.415, -10.553], [2.402, 6.428, -10.675], [-0.967, 1.292, -10.147], [-3.233, 2.981, -10.205], [1.153, 1.061, -10.363], [0.336, 7.102, -9.843], [-3.027, 5.561, -8.525], [3.268, 3.876, -8.722], [-1.315, 6.555, -8.438], [-1.447, 1.006, -8.286], [1.654, 2.7, -9.036], [-3.054, 3.584, -8.306], [3.176, 5.616, -7.758], [-7.844, 2.81, -7.567], [0.293, 3.561, -7.831], [0.038, 5.473, -7.469], [-1.479, 2.795, -7.503], [-4.689, 2.938, -7.389], [-6.257, 4.1, -7.549], [1.428, 6.666, -8.045], [-4.758, 2.768, -5.442], [-3.204, 5.533, -5.289], [-1.572, 2.759, -5.538], [-0.003, 5.514, -5.506], [-0.003, 0.002, -5.56], [1.543, 2.757, -5.556], [3.192, 5.536, -5.65], [-6.385, 3.646, -4.845], [3.173, 3.703, -4.949], [-3.16, 3.695, -4.89], [-1.603, 6.449, -4.925], [-1.609, 0.911, -4.94], [-0.021, 3.696, -4.847], [1.613, 6.428, -4.921], [-6.377, 3.682, -2.917], [3.188, 3.682, -2.917], [-3.188, 3.682, -2.917], [-1.594, 6.443, -2.917], [-1.594, 0.92, -2.917], [0.0, 3.682, -2.917], [1.594, 6.443, -2.917], [-4.783, 2.761, -2.277], [-3.188, 5.522, -2.277], [-1.594, 2.761, -2.277], [0.0, 5.522, -2.277], [0.0, 0.0, -2.277], [1.594, 2.761, -2.277], [3.188, 5.522, -2.277], [-4.783, 2.761, -0.32], [-3.188, 5.522, -0.32], [-1.594, 2.761, -0.32], [0.0, 5.522, -0.32], [0.0, 0.0, -0.32], [1.594, 2.761, -0.32], [3.188, 5.522, -0.32], [-6.377, 3.682, 0.32], [3.188, 3.682, 0.32], [-3.188, 3.682, 0.32], [-1.594, 6.443, 0.32], [-1.594, 0.92, 0.32], [0.0, 3.682, 0.32], [1.594, 6.443, 0.32], [-6.377, 3.682, 2.277], [3.188, 3.682, 2.277], [-3.188, 3.682, 2.277], [-1.594, 6.443, 2.277], [-1.594, 0.92, 2.277], [0.0, 3.682, 2.277], [1.594, 6.443, 2.277], [-4.783, 2.761, 2.917], [-3.188, 5.522, 2.917], [-1.594, 2.761, 2.917], [0.0, 5.522, 2.917], [0.0, 0.0, 2.917], [1.594, 2.761, 2.917], [3.188, 5.522, 2.917], [-4.778, 2.767, 4.853], [-3.189, 5.531, 4.874], [-1.599, 2.764, 4.864], [0.0, 5.534, 4.865], [-0.005, -0.005, 4.855], [1.6, 2.762, 4.854], [3.195, 5.52, 4.864], [-6.378, 3.68, 5.484], [3.176, 3.684, 5.55], [-3.197, 3.687, 5.522], [-1.594, 6.444, 5.525], [-1.595, 0.923, 5.51], [0.007, 3.684, 5.494], [1.609, 6.45, 5.51], [-6.442, 3.631, 7.407], [0.02, 3.687, 7.412], [1.632, 6.465, 7.436], [-1.525, 0.905, 7.448], [-3.216, 3.696, 7.46], [-1.592, 6.505, 7.482], [3.163, 3.663, 7.497], [0.045, 5.534, 8.04], [-1.59, 2.782, 8.045], [6.372, 5.532, 8.166], [-4.828, 2.764, 8.118], [-3.196, 5.543, 8.113], [3.223, 5.534, 8.141], [1.559, 2.701, 8.148], [0.152, 5.55, 9.923], [-1.527, 2.928, 9.924], [3.452, 5.61, 10.017], [-3.121, 5.525, 10.022], [-5.091, 2.962, 10.027], [1.258, 2.199, 10.026], [-3.27, 3.698, 10.525], [0.085, 3.708, 10.649], [-1.422, 6.062, 10.765], [1.77, 6.233, 10.901], [-1.667, 1.301, 10.973], [3.907, 4.053, 11.138], [-1.91, 7.932, 11.421], [1.821, 4.149, 11.839], [-3.318, 2.242, 11.939], [-6.124, 3.896, 12.312], [-1.056, 4.893, 12.571], [-3.633, 5.613, 13.206], [-0.475, 2.15, 13.322], [0.646, 6.666, 13.368], [-1.717, 7.58, 14.181], [1.478, 3.852, 14.287], [-3.22, 2.982, 14.322], [-1.179, 4.807, 15.214], [-5.891, 3.889, 15.123], [3.629, 5.72, 14.994], [-0.605, 2.011, 15.989], [0.962, 6.645, 15.993], [-3.817, 5.756, 15.926], [-1.709, 7.598, 16.954], [1.513, 3.895, 16.937], [-3.257, 2.921, 16.976], [-1.164, 4.798, 17.846], [-5.926, 3.88, 17.828], [3.629, 5.726, 17.716], [-0.576, 2.056, 18.75], [0.92, 6.687, 18.723], [-3.826, 5.674, 18.66], [-1.652, 7.533, 19.646], [1.454, 3.873, 19.523], [-3.246, 2.994, 19.63], [-1.305, 4.761, 20.648], [-5.942, 3.878, 20.792], [3.681, 5.747, 20.456]]}, "structure_relaxed_in_r2scan": {"lattice_angstrom": [[6.377, 5.523, 0.0], [-7.971, 2.761, 0.0], [-1.58, 0.285, 34.409]], "species": ["Ru", "Ru", "Ru", "Zr", "N", "Zr", "Zr", "N", "N", "Ru", "Zr", "N", "Zr", "N", "N", "Zr", "N", "N", "Ga", "Ga", "Ga", "N", "Ga", "N", "N", "Ga", "N", "N", "N", "Ga", "Ga", "Ga", "Ga", "Ga", "Ga", "Ga", "Ga", "Ga", "N", "N", "N", "N", "N", "N", "N", "Ga", "Ga", "Ga", "Ga", "Ga", "Ga", "Ga", "N", "N", "N", "N", "N", "N", "N", "Ga", "Ga", "Ga", "Ga", "Ga", "Ga", "Ga", "N", "N", "N", "N", "N", "N", "N", "Ga", "Ga", "Ga", "Ga", "Ga", "Ga", "Ga", "N", "N", "N", "N", "N", "N", "N", "Ga", "Ga", "Ga", "Ga", "Ga", "Ga", "Ga", "N", "N", "N", "N", "N", "N", "N", "Ga", "Ga", "Ga", "Ga", "Ga", "Ga", "Ga", "N", "N", "N", "N", "N", "N", "N", "Ga", "Ga", "Ga", "Ga", "Ga", "Ga", "N", "N", "N", "N", "N", "N", "Zr", "Zr", "Zr", "Ru", "Ru", "Zr", "Zr", "Zr", "Ru", "Ru", "Ru", "Zr", "Zr", "Zr", "Ru", "Ru", "Ru", "Zr", "Zr", "Zr", "Ru", "Ru", "Ru", "Zr", "Zr", "Zr", "Ru", "Ru", "Ru", "Zr", "Zr", "Zr"], "cartesian_positions_angstrom": [[-2.46, 5.429, -13.202], [2.82, 6.464, -13.149], [0.769, 1.701, -13.101], [2.847, 3.529, -12.114], [1.627, 5.258, -12.004], [-0.015, 6.675, -11.768], [-1.481, 2.645, -11.761], [-1.003, 4.746, -11.884], [-5.548, 4.125, -11.891], [5.43, 5.138, -11.401], [-2.649, 5.26, -10.535], [3.819, 4.138, -10.33], [2.866, 6.393, -10.51], [-1.124, 1.225, -10.122], [-2.914, 3.275, -10.074], [1.178, 1.036, -10.305], [0.967, 7.224, -9.974], [-3.252, 5.574, -7.632], [3.236, 3.813, -8.514], [-1.514, 6.514, -8.322], [-1.46, 1.008, -8.208], [1.52, 2.766, -8.967], [-3.136, 3.633, -8.164], [3.134, 5.657, -7.712], [-7.863, 2.835, -7.503], [0.093, 3.691, -8.023], [0.02, 5.519, -7.454], [-1.505, 2.802, -7.438], [-4.773, 2.935, -7.358], [-6.314, 4.146, -7.477], [1.384, 6.704, -8.109], [-4.749, 2.774, -5.426], [-3.216, 5.537, -5.614], [-1.577, 2.77, -5.494], [-0.011, 5.529, -5.494], [-0.008, -0.02, -5.514], [1.587, 2.746, -5.494], [3.172, 5.533, -5.625], [-6.385, 3.625, -4.801], [3.189, 3.706, -4.909], [-3.162, 3.715, -4.869], [-1.62, 6.431, -4.897], [-1.613, 0.912, -4.907], [0.003, 3.694, -4.845], [1.605, 6.436, -4.887], [-6.377, 3.682, -2.917], [3.188, 3.682, -2.917], [-3.188, 3.682, -2.917], [-1.594, 6.443, -2.917], [-1.594, 0.92, -2.917], [0.0, 3.682, -2.917], [1.594, 6.443, -2.917], [-4.783, 2.761, -2.277], [-3.188, 5.522, -2.277], [-1.594, 2.761, -2.277], [0.0, 5.522, -2.277], [0.0, 0.0, -2.277], [1.594, 2.761, -2.277], [3.188, 5.522, -2.277], [-4.783, 2.761, -0.32], [-3.188, 5.522, -0.32], [-1.594, 2.761, -0.32], [0.0, 5.522, -0.32], [0.0, 0.0, -0.32], [1.594, 2.761, -0.32], [3.188, 5.522, -0.32], [-6.377, 3.682, 0.32], [3.188, 3.682, 0.32], [-3.188, 3.682, 0.32], [-1.594, 6.443, 0.32], [-1.594, 0.92, 0.32], [0.0, 3.682, 0.32], [1.594, 6.443, 0.32], [-6.377, 3.682, 2.277], [3.188, 3.682, 2.277], [-3.188, 3.682, 2.277], [-1.594, 6.443, 2.277], [-1.594, 0.92, 2.277], [0.0, 3.682, 2.277], [1.594, 6.443, 2.277], [-4.783, 2.761, 2.917], [-3.188, 5.522, 2.917], [-1.594, 2.761, 2.917], [0.0, 5.522, 2.917], [0.0, 0.0, 2.917], [1.594, 2.761, 2.917], [3.188, 5.522, 2.917], [-4.777, 2.763, 4.861], [-3.19, 5.528, 4.884], [-1.601, 2.762, 4.871], [0.002, 5.531, 4.875], [-0.006, -0.008, 4.866], [1.598, 2.761, 4.861], [3.192, 5.518, 4.872], [-6.375, 3.68, 5.468], [3.175, 3.682, 5.546], [-3.196, 3.686, 5.518], [-1.592, 6.438, 5.513], [-1.599, 0.921, 5.497], [0.005, 3.681, 5.488], [1.611, 6.45, 5.514], [-6.437, 3.636, 7.406], [0.018, 3.681, 7.424], [1.635, 6.465, 7.462], [-1.533, 0.896, 7.455], [-3.213, 3.693, 7.472], [-1.584, 6.498, 7.491], [3.158, 3.655, 7.512], [0.052, 5.528, 8.035], [-1.592, 2.772, 8.036], [6.377, 5.53, 8.11], [-4.824, 2.774, 8.117], [-3.193, 5.539, 8.098], [3.225, 5.52, 8.148], [1.547, 2.7, 8.142], [0.186, 5.537, 9.941], [-1.54, 2.9, 9.936], [3.463, 5.555, 10.049], [-3.084, 5.526, 10.027], [-5.092, 3.067, 10.028], [1.186, 2.17, 10.041], [-3.221, 3.703, 10.524], [0.028, 3.713, 10.673], [-1.397, 6.111, 10.708], [1.793, 6.096, 10.948], [-1.676, 1.26, 10.972], [3.919, 3.989, 11.181], [-1.9, 7.919, 11.497], [1.828, 4.067, 11.843], [-3.386, 2.195, 11.899], [-6.132, 3.836, 12.2], [-1.019, 4.959, 12.532], [-3.622, 5.533, 13.21], [-0.547, 2.092, 13.36], [0.664, 6.605, 13.42], [-1.729, 7.539, 14.21], [1.451, 3.798, 14.286], [-3.251, 2.884, 14.314], [-1.19, 4.738, 15.227], [-5.905, 3.843, 15.133], [3.618, 5.647, 15.003], [-0.62, 1.955, 15.975], [0.943, 6.57, 16.027], [-3.818, 5.671, 15.907], [-1.717, 7.514, 16.95], [1.508, 3.819, 16.96], [-3.279, 2.842, 16.996], [-1.161, 4.699, 17.83], [-5.95, 3.796, 17.804], [3.635, 5.639, 17.68], [-0.575, 1.982, 18.736], [0.905, 6.587, 18.727], [-3.82, 5.584, 18.685], [-1.647, 7.444, 19.582], [1.465, 3.81, 19.53], [-3.286, 2.916, 19.587], [-1.244, 4.672, 20.696], [-5.952, 3.777, 20.8], [3.663, 5.654, 20.44]]}}, {"contact_face": "(110)", "contact_strains_percent": [7.0, -4.1], "area_angstrom2": 61.6, "formula": "Ga56N65Ru21Zr26", "electron_barrier_eV": 0.81, "hole_barrier_eV": 2.34, "interface_energy_J_per_m2": 1.14, "rough_electron_barrier_at_the_opposite_face_eV": 0.33, "depth_of_the_deepest_atom_whose_bonding_differs_from_the_bulks_angstrom": 5.3, "k_mesh": [6, 2, 1], "largest_force_eV_per_angstrom": 0.089, "relaxation_settled": true, "thickest_mixed_layer_angstrom": 2.5, "contact_atoms": 47, "contact_atoms_over_3.6_angstrom_from_the_semiconductors": 22, "structure_from_the_learned_potential": {"lattice_angstrom": [[4.783, 2.761, 0.0], [-7.971, 8.284, 0.0], [3.493, -1.569, 37.223]], "species": ["Ru", "Zr", "Zr", "Ru", "Ru", "Zr", "Ru", "Zr", "Ru", "Ru", "N", "Ru", "Ru", "Zr", "Zr", "Zr", "N", "Zr", "N", "N", "N", "N", "N", "Zr", "Zr", "Ga", "Ga", "Ga", "N", "N", "N", "N", "N", "N", "Ga", "Ga", "N", "Ga", "Ga", "Ga", "Ga", "Ga", "Ga", "Ga", "Ga", "Ga", "N", "N", "N", "N", "N", "N", "N", "Ga", "Ga", "Ga", "Ga", "Ga", "Ga", "Ga", "N", "N", "N", "N", "N", "N", "N", "Ga", "Ga", "Ga", "Ga", "Ga", "Ga", "Ga", "N", "N", "N", "N", "N", "N", "N", "Ga", "Ga", "Ga", "Ga", "Ga", "Ga", "Ga", "N", "N", "N", "N", "N", "N", "N", "Ga", "Ga", "Ga", "Ga", "Ga", "Ga", "Ga", "N", "N", "N", "N", "N", "N", "N", "Ga", "Ga", "Ga", "Ga", "Ga", "Ga", "Ga", "N", "N", "N", "N", "N", "N", "N", "Ga", "Ga", "Ga", "Ga", "Ga", "Ga", "Ga", "N", "N", "N", "N", "N", "N", "N", "Zr", "Zr", "Zr", "Zr", "Ru", "N", "N", "Ru", "Zr", "Zr", "Ru", "Zr", "Ru", "Zr", "Ru", "Ru", "Ru", "Ru", "Ru", "Zr", "Zr", "Zr", "Zr", "Ru", "Ru", "Ru", "Ru", "Zr", "Zr", "Zr", "Zr"], "cartesian_positions_angstrom": [[1.225, 3.91, -15.42], [-1.08, 2.498, -15.372], [-2.683, 8.088, -15.318], [-5.089, 6.701, -15.318], [-0.27, -0.19, -15.253], [2.103, 1.236, -15.259], [-1.96, 5.273, -15.275], [-4.377, 3.867, -15.252], [-4.058, 8.692, -13.206], [-2.597, 2.843, -13.314], [2.012, 1.286, -13.088], [0.233, 2.2, -13.052], [-1.348, 7.464, -13.066], [-3.609, 5.876, -12.939], [-6.553, 7.494, -12.802], [-0.626, 4.736, -12.682], [-4.248, 3.845, -12.485], [3.108, 3.077, -12.514], [1.276, 4.004, -12.051], [-1.249, 2.753, -11.724], [-3.482, 10.008, -11.543], [-2.038, 6.081, -11.535], [-4.924, 6.828, -11.529], [-3.248, 8.128, -10.703], [-3.126, 3.085, -10.784], [-1.59, 5.881, -9.639], [-4.807, 6.054, -9.576], [0.084, 3.416, -8.305], [0.154, 5.044, -9.28], [-3.233, 4.853, -9.242], [-1.623, 7.865, -9.288], [1.691, 2.546, -7.645], [-4.483, 7.936, -8.938], [-1.562, 2.614, -7.672], [-5.88, 8.698, -7.745], [3.369, 3.442, -7.884], [-2.998, 10.749, -7.576], [-3.648, 3.469, -7.904], [-2.821, 8.532, -7.819], [-4.839, 8.308, -5.562], [-3.185, 5.538, -5.208], [-1.7, 8.269, -5.625], [-1.543, 2.758, -5.586], [0.079, 5.589, -5.661], [0.026, -0.081, -5.518], [1.581, 2.726, -5.55], [-6.447, 9.222, -4.834], [-4.825, 6.416, -4.933], [-3.24, 9.183, -4.813], [-3.114, 3.682, -4.863], [-1.555, 6.436, -4.923], [3.19, 3.668, -4.971], [0.02, 3.725, -4.972], [-6.377, 9.204, -2.917], [-4.783, 6.443, -2.917], [-3.188, 9.204, -2.917], [-3.188, 3.682, -2.917], [-1.594, 6.443, -2.917], [3.188, 3.682, -2.917], [0.0, 3.682, -2.917], [-4.783, 8.284, -2.277], [-3.188, 5.522, -2.277], [-1.594, 8.284, -2.277], [-1.594, 2.761, -2.277], [0.0, 5.522, -2.277], [0.0, 0.0, -2.277], [1.594, 2.761, -2.277], [-4.783, 8.284, -0.32], [-3.188, 5.522, -0.32], [-1.594, 8.284, -0.32], [-1.594, 2.761, -0.32], [0.0, 5.522, -0.32], [0.0, 0.0, -0.32], [1.594, 2.761, -0.32], [-6.377, 9.204, 0.32], [-4.783, 6.443, 0.32], [-3.188, 9.204, 0.32], [-3.188, 3.682, 0.32], [-1.594, 6.443, 0.32], [3.188, 3.682, 0.32], [0.0, 3.682, 0.32], [-6.377, 9.204, 2.277], [-4.783, 6.443, 2.277], [-3.188, 9.204, 2.277], [-3.188, 3.682, 2.277], [-1.594, 6.443, 2.277], [3.188, 3.682, 2.277], [0.0, 3.682, 2.277], [-4.783, 8.284, 2.917], [-3.188, 5.522, 2.917], [-1.594, 8.284, 2.917], [-1.594, 2.761, 2.917], [0.0, 5.522, 2.917], [0.0, 0.0, 2.917], [1.594, 2.761, 2.917], [-4.788, 8.298, 4.866], [-3.186, 5.522, 4.854], [-1.594, 8.287, 4.863], [-1.594, 2.759, 4.876], [0.002, 5.519, 4.856], [0.005, 0.011, 4.863], [1.597, 2.76, 4.866], [-6.382, 9.212, 5.544], [-4.775, 6.45, 5.49], [-3.188, 9.216, 5.502], [-3.199, 3.685, 5.511], [-1.592, 6.438, 5.5], [3.19, 3.673, 5.523], [0.006, 3.684, 5.516], [-4.753, 6.462, 7.417], [-1.593, 6.422, 7.432], [-3.19, 9.238, 7.436], [-3.224, 3.688, 7.45], [0.022, 3.685, 7.456], [3.192, 3.649, 7.468], [1.578, 0.941, 7.505], [-1.583, 8.29, 8.008], [-1.607, 2.76, 8.015], [-4.771, 8.296, 8.083], [-3.182, 5.525, 8.114], [-0.022, 5.513, 8.148], [1.595, 2.782, 8.186], [-7.969, 8.28, 8.185], [-1.516, 8.313, 9.885], [-1.636, 2.763, 9.886], [-4.732, 8.28, 9.999], [-3.158, 5.543, 10.065], [-0.088, 5.462, 10.106], [-3.176, 11.032, 10.172], [1.598, 2.83, 10.173], [-4.769, 6.442, 10.642], [-3.206, 3.65, 10.668], [-6.329, 9.227, 10.726], [-3.139, 9.143, 10.772], [-0.1, 3.612, 10.788], [-1.607, 6.538, 10.784], [3.232, 3.763, 10.808], [-2.43, 7.84, 12.432], [-0.995, 2.39, 12.538], [-3.723, 3.84, 12.728], [-5.653, 8.998, 12.736], [-4.825, 6.548, 12.768], [1.816, 4.661, 13.478], [-1.804, 4.291, 13.497], [0.647, 1.574, 14.789], [-0.015, 4.47, 14.812], [2.953, 3.082, 14.832], [-0.702, 7.256, 14.947], [-3.036, 5.858, 14.913], [-4.056, 8.533, 14.958], [-6.505, 7.102, 14.99], [-2.374, 3.07, 15.135], [1.568, 3.706, 17.204], [-3.27, 10.639, 17.239], [-1.557, 5.128, 17.275], [-4.803, 6.499, 17.27], [-0.806, 2.345, 17.245], [-5.611, 9.238, 17.243], [0.798, 6.52, 17.277], [-2.424, 7.865, 17.296], [0.747, 1.67, 19.569], [-4.009, 8.546, 19.561], [-2.388, 3.011, 19.592], [-0.802, 7.217, 19.597], [3.166, 3.032, 19.586], [-6.412, 7.178, 19.586], [-0.026, 4.411, 19.604], [-3.18, 5.838, 19.631]]}, "structure_relaxed_in_r2scan": {"lattice_angstrom": [[4.783, 2.761, 0.0], [-7.971, 8.284, 0.0], [3.521, -1.575, 37.19]], "species": ["Ru", "Zr", "Zr", "Ru", "Ru", "Zr", "Ru", "Zr", "Ru", "Ru", "N", "Ru", "Ru", "Zr", "Zr", "Zr", "N", "Zr", "N", "N", "N", "N", "N", "Zr", "Zr", "Ga", "Ga", "Ga", "N", "N", "N", "N", "N", "N", "Ga", "Ga", "N", "Ga", "Ga", "Ga", "Ga", "Ga", "Ga", "Ga", "Ga", "Ga", "N", "N", "N", "N", "N", "N", "N", "Ga", "Ga", "Ga", "Ga", "Ga", "Ga", "Ga", "N", "N", "N", "N", "N", "N", "N", "Ga", "Ga", "Ga", "Ga", "Ga", "Ga", "Ga", "N", "N", "N", "N", "N", "N", "N", "Ga", "Ga", "Ga", "Ga", "Ga", "Ga", "Ga", "N", "N", "N", "N", "N", "N", "N", "Ga", "Ga", "Ga", "Ga", "Ga", "Ga", "Ga", "N", "N", "N", "N", "N", "N", "N", "Ga", "Ga", "Ga", "Ga", "Ga", "Ga", "Ga", "N", "N", "N", "N", "N", "N", "N", "Ga", "Ga", "Ga", "Ga", "Ga", "Ga", "Ga", "N", "N", "N", "N", "N", "N", "N", "Zr", "Zr", "Zr", "Zr", "Ru", "N", "N", "Ru", "Zr", "Zr", "Ru", "Zr", "Ru", "Zr", "Ru", "Ru", "Ru", "Ru", "Ru", "Zr", "Zr", "Zr", "Zr", "Ru", "Ru", "Ru", "Ru", "Zr", "Zr", "Zr", "Zr"], "cartesian_positions_angstrom": [[1.235, 3.907, -15.427], [-1.08, 2.495, -15.388], [-2.681, 8.047, -15.329], [-5.088, 6.677, -15.349], [-0.299, -0.234, -15.321], [2.085, 1.181, -15.308], [-1.963, 5.249, -15.346], [-4.372, 3.858, -15.261], [-4.079, 8.663, -13.244], [-2.626, 2.869, -13.345], [1.935, 1.269, -13.173], [0.153, 2.153, -13.011], [-1.333, 7.471, -13.081], [-3.603, 5.884, -12.935], [-6.568, 7.489, -12.828], [-0.582, 4.743, -12.713], [-4.27, 3.886, -12.432], [3.024, 3.025, -12.589], [1.325, 4.087, -12.017], [-1.272, 2.913, -11.732], [-3.5, 10.036, -11.597], [-2.028, 6.124, -11.548], [-4.854, 7.003, -11.595], [-3.25, 8.197, -10.713], [-3.118, 3.177, -10.781], [-1.546, 5.953, -9.652], [-4.763, 6.128, -9.543], [0.091, 3.49, -8.264], [0.204, 5.118, -9.225], [-3.199, 4.931, -9.253], [-1.591, 7.953, -9.314], [1.697, 2.586, -7.608], [-4.432, 8.0, -8.909], [-1.545, 2.651, -7.633], [-5.868, 8.749, -7.746], [3.384, 3.482, -7.861], [-2.98, 10.782, -7.555], [-3.616, 3.566, -7.876], [-2.772, 8.574, -7.83], [-4.837, 8.306, -5.568], [-3.201, 5.515, -5.362], [-1.7, 8.264, -5.619], [-1.55, 2.763, -5.565], [0.064, 5.605, -5.634], [0.038, -0.076, -5.512], [1.585, 2.729, -5.543], [-6.443, 9.227, -4.816], [-4.831, 6.418, -4.916], [-3.242, 9.189, -4.807], [-3.113, 3.67, -4.83], [-1.577, 6.431, -4.901], [3.196, 3.666, -4.954], [0.021, 3.722, -4.952], [-6.377, 9.204, -2.917], [-4.783, 6.443, -2.917], [-3.188, 9.204, -2.917], [-3.188, 3.682, -2.917], [-1.594, 6.443, -2.917], [3.188, 3.682, -2.917], [0.0, 3.682, -2.917], [-4.783, 8.284, -2.277], [-3.188, 5.522, -2.277], [-1.594, 8.284, -2.277], [-1.594, 2.761, -2.277], [0.0, 5.522, -2.277], [0.0, 0.0, -2.277], [1.594, 2.761, -2.277], [-4.783, 8.284, -0.32], [-3.188, 5.522, -0.32], [-1.594, 8.284, -0.32], [-1.594, 2.761, -0.32], [0.0, 5.522, -0.32], [0.0, 0.0, -0.32], [1.594, 2.761, -0.32], [-6.377, 9.204, 0.32], [-4.783, 6.443, 0.32], [-3.188, 9.204, 0.32], [-3.188, 3.682, 0.32], [-1.594, 6.443, 0.32], [3.188, 3.682, 0.32], [0.0, 3.682, 0.32], [-6.377, 9.204, 2.277], [-4.783, 6.443, 2.277], [-3.188, 9.204, 2.277], [-3.188, 3.682, 2.277], [-1.594, 6.443, 2.277], [3.188, 3.682, 2.277], [0.0, 3.682, 2.277], [-4.783, 8.284, 2.917], [-3.188, 5.522, 2.917], [-1.594, 8.284, 2.917], [-1.594, 2.761, 2.917], [0.0, 5.522, 2.917], [0.0, 0.0, 2.917], [1.594, 2.761, 2.917], [-4.789, 8.297, 4.874], [-3.188, 5.518, 4.862], [-1.595, 8.285, 4.87], [-1.595, 2.756, 4.886], [0.0, 5.515, 4.865], [0.003, 0.008, 4.872], [1.596, 2.757, 4.876], [-6.383, 9.209, 5.536], [-4.775, 6.449, 5.482], [-3.189, 9.214, 5.496], [-3.198, 3.68, 5.504], [-1.592, 6.437, 5.489], [3.189, 3.672, 5.52], [0.005, 3.68, 5.512], [-4.757, 6.458, 7.422], [-1.593, 6.418, 7.435], [-3.192, 9.235, 7.446], [-3.22, 3.68, 7.46], [0.019, 3.679, 7.472], [3.189, 3.65, 7.485], [1.578, 0.938, 7.514], [-1.585, 8.285, 7.989], [-1.606, 2.758, 8.022], [-4.774, 8.292, 8.067], [-3.184, 5.521, 8.088], [-0.021, 5.51, 8.132], [1.594, 2.775, 8.178], [-7.969, 8.28, 8.17], [-1.518, 8.318, 9.882], [-1.632, 2.755, 9.919], [-4.732, 8.268, 10.01], [-3.174, 5.546, 10.062], [-0.094, 5.461, 10.116], [-3.177, 11.025, 10.189], [1.604, 2.824, 10.202], [-4.777, 6.438, 10.626], [-3.225, 3.654, 10.648], [-6.319, 9.214, 10.739], [-3.131, 9.13, 10.73], [-0.097, 3.612, 10.779], [-1.618, 6.537, 10.742], [3.237, 3.763, 10.796], [-2.438, 7.823, 12.414], [-0.969, 2.375, 12.594], [-3.678, 3.848, 12.723], [-5.703, 8.949, 12.767], [-4.786, 6.519, 12.832], [1.885, 4.624, 13.522], [-1.76, 4.247, 13.531], [0.686, 1.533, 14.82], [0.034, 4.476, 14.79], [2.997, 3.02, 14.808], [-0.665, 7.225, 14.994], [-2.957, 5.834, 14.868], [-4.059, 8.5, 15.028], [-6.534, 7.054, 14.977], [-2.329, 3.04, 15.18], [1.614, 3.688, 17.226], [-3.231, 10.6, 17.248], [-1.532, 5.095, 17.298], [-4.789, 6.462, 17.28], [-0.752, 2.318, 17.204], [-5.59, 9.204, 17.222], [0.83, 6.494, 17.245], [-2.392, 7.806, 17.284], [0.797, 1.626, 19.528], [-3.975, 8.514, 19.518], [-2.362, 2.992, 19.544], [-0.77, 7.172, 19.556], [3.202, 3.015, 19.538], [-6.379, 7.15, 19.548], [0.004, 4.382, 19.565], [-3.166, 5.776, 19.59]]}}], "notes_on_the_results": {"notes": ["in cell 2 one or more of the contact's atoms have at least four N neighbours, as in their nitride, which the mixed layer's thickness can miss; the barrier is that of this reacted interface", "in cells 1 and 2 the two interfaces together hold much more N than the semiconductor's formula gives, as the search could add and remove atoms; a real contact with less N to draw on could have another barrier", "in all of its cells the two crystals have mixed, so the interface isn't abrupt: the barrier there is that of the mixed layer found, and not of the contact's own crystal and face, and the interface energy includes the heat of that reaction, as far as this thin cell and short search let it go", "the search could add or remove atoms at the chemical potentials given, as if from a reservoir, and the interface energy includes what that gained; had the two crystals been their only source, with pure elements left over, the same cells would give 2.29 J/m², or less if those elements reacted in turn"]}, "run_times": ["structure search with the learned potential PET-MAD, 2 runs (159 to 168 atoms): 523 to 527 s each on 16 vCPUs (Intel Xeon).", "r²SCAN relaxation in our DFT code, 2 runs (159 to 168 atoms): 805 to 863 s each on 16 vCPUs (AMD EPYC, Intel Xeon).", "r²SCAN single point in our DFT code (159 atoms): 1,045 s on 16 vCPUs (AMD EPYC).", "r²SCAN single point in our DFT code (168 atoms): 244 s on 16 vCPUs (AMD EPYC)."]}